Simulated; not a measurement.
{"material": "amorphous In₁₄Te₈₆", "family": "selector and phase-change alloys", "design": {"base": "Te", "second": "In", "second_percent": 14, "third": null, "third_percent": 0, "fourth": null, "fourth_percent": 0}, "nominal_atomic_percent": {"In": 14.0, "Te": 86.0}, "method": "One cell of this glass, which learned potentials quenched from the melt and DFT then relaxed. One cell's values scatter about the glass's. The melts were cooled under a load, which was chosen to bring six trial glasses near their measured densities. So fast a quench leaves more disorder than a real glass has, and the composition may really crystallise or unmix. VASP then calculated the cells in r²SCAN+rVV10 at one k-point, without spin. A cell counts as relaxed if no force is over 0.15 eV/Å. A learned potential proposes how the ions follow a strain or a field, and directions in which it slides are pinned. That can leave one cell's modulus a fifth too high. The moduli are Voigt's averages, an upper bound. Neighbours are counted within 0.4 Å of the sum of their covalent radii but not across four-membered rings, and their means are over the atoms. The mean bond length averages each kind of bond's median. The formation energy is from the elements' crystals and molecules, whose runs had their own cutoff and k-meshes, with no correction. The electrons' responses are plain r²SCAN's. The spectrum is of independent electrons on a finer mesh, with the empty bands raised by HSE06's shift. Tauc's line is fitted where α is 100,000 to 400,000 per cm. The index is at 1550 nm, from that spectrum alone. The index leaves out the defects' absorption, below the Tauc gap or under 0.25 eV in r²SCAN. A nearly gapless cell's index can be a fifth from the others'.", "check_against_measurements": {"summary": "Against measurements on chalcogenide films and glasses, this method's mean error, and its root-mean-square error in a change, were: density 3% low and 4% (32 cases, and 1 with no value); Young's modulus 14% low and 20% (32 cases); index 7% high and 11% (18 cases); dielectric constant κ 4% high and 24% (8 cases, and 2 with no value); Tauc gap 22% low and 29% (27 cases). Over amorphous materials of all sorts, they were 1% high and 2% for 50 bond lengths, and 1% high and 13% for 53 coordination numbers. Between like materials the Tauc gap did no better than predicting no change. There were too few cases to judge dielectric constant κ. No formation energy or thermal conductivity was compared.", "properties": {"density": {"bar": "met", "least_change_taken_as_resolved": "10%"}, "Young's modulus": {"bar": "missed, with an error in a change of 20%, against a bar of 13% and 44% for predicting no change", "least_change_taken_as_resolved": "22%"}, "refractive index": {"bar": "missed, with an error in a change of 11%, against a bar of 3.5% and 22% for predicting no change", "least_change_taken_as_resolved": "13%"}, "mean bond length": {"bar": "missed, with an error in a change of 2.7% among films, against a bar of 2% and 22% for predicting no change", "least_change_taken_as_resolved": "4%"}, "mean coordination number": {"bar": "missed, with an error in a change of 13% (15% among films), against a bar of 10% and 69% for predicting no change", "least_change_taken_as_resolved": "17%"}}, "failed": {"Tauc gap, between like materials": "an error in a change of 29%, against a bar of 9% and 24% for predicting no change"}}, "atoms_in_the_cell": {"In": 14, "Te": 86}, "density_g_per_cm3": 5.693, "mean_coordination": 2.6, "mean_bond_length_angstrom": 2.846, "formation_energy_ev_per_atom": -0.027, "failures": ["It gave no elastic constants. The learned potential, which proposes the ions' moves, kept sliding into other minima."], "structure_from_the_learned_potential": {"cubic_cell_side_angstrom": 15.193, "positions_angstrom": {"In": [[7.714, 6.984, 5.964], [0.144, 14.241, 12.065], [3.806, 14.218, 9.111], [13.808, 4.542, 3.949], [7.196, 0.336, 13.298], [13.855, 7.125, 9.105], [10.072, 9.551, 8.289], [11.64, 2.244, 6.95], [1.299, 11.389, 9.828], [11.097, 0.605, 13.164], [14.293, 1.828, 0.238], [10.555, 2.942, 1.641], [1.921, 6.859, 2.871], [13.988, 0.415, 3.963]], "Te": [[7.501, 1.951, 11.026], [9.051, 12.553, 11.751], [12.196, 7.854, 6.894], [5.028, 3.408, 11.339], [8.092, 5.667, 1.242], [7.995, 12.864, 2.589], [9.247, 14.14, 14.5], [9.369, 8.51, 4.25], [12.299, 11.063, 9.306], [13.126, 13.95, 13.743], [14.388, 9.679, 2.875], [10.837, 4.988, 6.612], [0.354, 3.764, 1.915], [0.98, 7.342, 0.16], [12.313, 8.71, 0.704], [5.806, 11.503, 14.397], [13.431, 10.397, 6.836], [11.985, 2.565, 9.719], [8.297, 7.364, 8.739], [2.367, 2.451, 3.758], [1.28, 11.611, 12.669], [14.993, 4.636, 8.739], [4.306, 13.837, 4.725], [7.351, 8.451, 2.237], [9.655, 11.19, 5.871], [10.568, 13.412, 7.542], [3.938, 13.083, 0.451], [3.672, 11.56, 8.337], [12.264, 0.612, 1.787], [5.871, 10.314, 5.892], [10.971, 8.477, 11.853], [3.23, 9.343, 2.385], [0.713, 9.005, 8.297], [1.161, 12.985, 5.785], [1.382, 0.258, 0.138], [10.058, 5.122, 9.325], [4.827, 8.222, 0.177], [6.338, 3.092, 3.275], [14.293, 10.12, 13.938], [11.716, 12.272, 3.694], [8.043, 11.587, 9.199], [0.882, 1.794, 11.669], [5.887, 4.489, 8.31], [6.482, 15.061, 8.599], [5.917, 10.039, 10.173], [8.303, 4.257, 5.051], [10.342, 0.41, 10.46], [3.445, 14.414, 11.867], [2.269, 4.833, 14.403], [9.609, 6.957, 14.286], [1.694, 5.288, 6.634], [1.445, 10.377, 4.603], [3.237, 8.283, 11.941], [6.213, 6.621, 11.932], [5.088, 14.989, 2.083], [5.921, 1.978, 15.162], [13.299, 7.049, 11.814], [3.024, 7.586, 9.224], [1.291, 14.765, 2.868], [6.722, 13.692, 6.067], [13.839, 12.187, 1.842], [5.996, 10.917, 3.089], [14.988, 6.972, 4.736], [5.024, 7.706, 5.764], [7.478, 2.463, 7.122], [3.613, 2.236, 13.53], [3.812, 1.357, 6.079], [11.284, 5.229, 3.024], [13.82, 2.916, 12.915], [11.939, 11.188, 12.83], [10.839, 3.253, 14.047], [1.563, 0.204, 7.843], [14.82, 13.648, 9.342], [8.546, 5.134, 12.461], [5.395, 5.507, 0.399], [6.028, 13.214, 12.048], [3.706, 5.042, 4.166], [3.295, 3.454, 8.122], [2.096, 5.734, 11.738], [8.38, 1.386, 2.424], [13.632, 6.282, 0.584], [10.029, 11.287, 1.69], [9.835, 0.429, 5.829], [13.583, 13.629, 5.94], [7.455, 9.095, 12.334], [14.221, 2.488, 5.83]]}}, "structure_relaxed_by_dft": {"cubic_cell_side_angstrom": 15.425, "positions_angstrom": {"In": [[8.013, 7.136, 6.047], [0.113, 14.2, 12.276], [3.813, 14.395, 9.207], [13.936, 4.563, 3.896], [7.292, 0.479, 13.561], [14.12, 7.266, 9.244], [10.206, 9.797, 8.521], [11.876, 2.243, 7.017], [1.368, 11.491, 9.991], [11.326, 0.547, 13.292], [14.515, 1.848, 0.221], [10.749, 2.907, 1.593], [1.958, 7.045, 2.974], [14.336, 0.478, 3.851]], "Te": [[7.546, 1.963, 11.175], [9.212, 12.863, 12.044], [12.376, 8.094, 7.077], [5.15, 3.56, 11.478], [7.977, 5.794, 1.324], [7.978, 12.946, 2.652], [9.352, 14.39, 14.671], [9.567, 8.615, 4.212], [12.536, 11.103, 9.77], [13.249, 13.939, 13.95], [14.182, 9.659, 2.953], [11.156, 5.056, 6.826], [0.294, 3.817, 1.857], [1.084, 7.428, 0.233], [12.468, 8.697, 0.634], [5.762, 11.746, 14.472], [13.594, 10.615, 7.196], [12.062, 2.494, 9.815], [8.544, 7.438, 8.861], [2.516, 2.566, 3.772], [1.256, 11.624, 12.835], [15.164, 4.737, 8.699], [4.391, 14.186, 4.682], [7.398, 8.54, 2.366], [9.994, 11.502, 6.049], [10.688, 13.661, 7.768], [4.022, 13.288, 0.515], [3.704, 11.725, 8.454], [12.465, 0.582, 1.747], [6.164, 10.468, 6.042], [11.191, 8.485, 12.037], [2.945, 9.736, 2.946], [0.729, 9.149, 8.414], [1.129, 13.152, 5.966], [1.366, 0.265, 0.004], [10.261, 5.139, 9.522], [4.714, 8.514, 0.45], [6.636, 3.281, 3.353], [14.38, 10.196, 14.326], [11.838, 12.665, 3.703], [8.194, 11.809, 9.4], [0.943, 1.482, 12.115], [5.916, 4.662, 8.321], [6.429, 15.327, 8.553], [6.12, 10.224, 10.435], [8.648, 4.365, 5.214], [10.453, 0.276, 10.604], [3.543, 14.791, 11.968], [2.398, 4.919, 14.639], [10.06, 7.031, 14.183], [1.614, 5.394, 6.677], [0.932, 10.468, 4.796], [3.34, 8.311, 12.034], [6.445, 6.656, 12.048], [5.212, 15.215, 2.124], [6.16, 2.213, 0.057], [13.675, 7.261, 11.993], [3.071, 7.73, 9.338], [1.351, 15.024, 2.75], [6.758, 13.895, 6.13], [13.793, 12.088, 1.672], [5.982, 11.073, 3.242], [15.155, 6.953, 4.785], [5.309, 7.842, 5.912], [7.54, 2.674, 7.22], [3.934, 2.419, 13.765], [3.825, 1.496, 6.125], [11.418, 5.293, 2.856], [13.922, 2.609, 13.033], [12.04, 11.42, 13.093], [10.956, 3.185, 14.223], [1.424, 0.069, 8.036], [15.015, 13.725, 9.466], [8.747, 5.113, 12.63], [5.599, 5.951, 15.396], [6.071, 13.57, 12.296], [3.818, 5.158, 4.079], [3.345, 3.515, 8.174], [2.136, 5.791, 11.996], [8.588, 1.438, 2.618], [13.971, 6.281, 0.694], [10.178, 11.616, 1.716], [10.015, 0.392, 5.986], [13.859, 13.883, 5.779], [7.62, 9.174, 12.563], [14.444, 2.516, 5.806]]}}, "run_times": ["melt and quench on a learned NEP in LAMMPS, and an anneal on PET-MAD-S 1.6, 6 runs (100 atoms): 842 to 1,007 s each on 4 vCPUs (AMD EPYC).", "r²SCAN+rVV10 relaxation in VASP, 6 runs (100 atoms): 989 to 2,012 s each on 16 vCPUs (AMD EPYC, Intel Xeon).", "a step, with no result, 4 runs: 118 to 11,101 s each on 16 vCPUs (AMD EPYC, Intel Xeon).", "r²SCAN+rVV10 elastic constants in VASP, 5 runs (100 atoms): 1,059 to 2,200 s each on 16 vCPUs (AMD EPYC, Intel Xeon).", "HSE06 levels in VASP, 4 runs (100 atoms): 170 to 276 s each on 16 vCPUs (AMD EPYC, Intel Xeon).", "r²SCAN optical spectrum in VASP, 4 runs (100 atoms): 748 to 951 s each on 16 vCPUs (AMD EPYC).", "r²SCAN+rVV10 elastic constants in VASP, with no result: 351 s on 16 vCPUs (AMD EPYC)."]}